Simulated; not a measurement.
{"formula": "Co3B7O13Cl", "space_group": "R3c", "property": "effective masses", "method": {"name": "r²SCAN+U without spin–orbit coupling or phonons, as the bare bands' conductivity masses, averaged over each edge's carriers at 300 K", "program": "The DFT code and BoltzTraP2 26.3.1"}, "notes": ["A carrier's mass is the harmonic mean over directions.", "The distance to the next band is the least at one k-point, among the states within 0.1 eV of the edge.", "The masses are averaged over magnetic domains.", "The moments are held in their order, which a real crystal may have lost at 300 K. Another order, even of nearly the same energy, can halve or double a heavy mass.", "Values are capped at 50 mₑ. A heavier mass is only rough, and the interpolation's noise can make it far too light.", "These masses can depend strongly on the U, and with the same U two codes differed by a quarter in one of our tests. Real carriers in such a crystal may hop as small polarons, which are left out.", "The remaining notes are on the crystal's structure and ground state.", "In our tests on oxides, the gap in r²SCAN with a U missed measured ones by 0.5 eV on average, and was about as often too wide as too narrow.", "r²SCAN+U can choose the wrong magnetic order, or give one to a crystal that really has none."], "caution": "Some of these results are doubtful; see the notes after them.", "structure": {"cell": {"a": 8.546, "c": 21.026}, "sites": [["Co", "18b", 0.0384, 0.5177, 0], ["B", "6a", 0, 0, 0.1085], ["B", "18b", 0.0037, 0.5017, 0.2564], ["B", "18b", 0.1019, 0.2043, 0.4783], ["O", "6a", 0, 0, 0.4956], ["O", "18b", 0.0002, 0.1601, 0.6115], ["O", "18b", 0.0229, 0.2212, 0.9191], ["O", "18b", 0.0259, 0.4377, 0.6949], ["O", "18b", 0.0709, 0.3759, 0.1372], ["Cl", "6a", 0, 0, 0.2736]], "relaxed_in": "r²SCAN+U (U = 2.3 eV on Co)", "starting_structure": "a calculated one from the Materials Project"}, "values": {"electron_mass_mₑ": "over 50", "electron_masses_by_direction_mₑ": {"in the ab plane": "over 50", "along c": "over 50"}, "electron_density_of_states_mass_mₑ": 22, "effective_density_of_conduction_states_at_300_K_per_cm3": 2.7e+21, "conduction_bottom_at": "Γ", "distance_to_the_next_conduction_band_of_its_spin_eV": 0.03, "hole_mass_mₑ": 7.9, "hole_masses_by_direction_mₑ": {"in the ab plane": 9.6, "along c": 5.8}, "hole_density_of_states_mass_mₑ": 7.5, "effective_density_of_valence_states_at_300_K_per_cm3": 5.2e+20, "valence_top_at": "Γ", "distance_to_the_next_valence_band_of_its_spin_eV": 0.01}, "ground_state": {"method": "r²SCAN+U", "program": "dft", "energy_above_hull_meV_per_atom": 0, "magnetic_order": "antiferromagnetic"}, "notes_on_the_results": {"notes": ["Electrons, whose edge lies at Γ: 180 mₑ in the ab plane and 110 along c, with a harmonic mean of 150. Their density-of-states mass, with all bands and valleys, is 22.5 mₑ. At the edge's own wavevector, the next band of its spin lies 0.06 eV higher. Among the states within 0.1 eV of the edge, that vertical distance falls to about 0.03 eV."], "on_the_method": {"known_error": "We have no test on magnets or on bands as narrow as its electrons' and holes', whose masses depend strongly on the functional and the U, and whose real carriers often hop as small polarons."}}, "run_times": {"this_property": ["r²SCAN+U single point with band energies, 7 runs (48 atoms, 108 k-points, spin-polarised): from 2.5 min (bands at 63 k-points) to 5.9 min (bands at 160 k-points) on 16 vCPUs (AMD EPYC), summing to 31 min.", "BoltzTraP2, band interpolation and Boltzmann transport (48 atoms, 30 bands, 326 irreducible k-points): 7 s on 4 vCPUs (AMD EPYC).", "Together these used 8.4 vCPU-hours."]}}